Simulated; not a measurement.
{"formula": "ZrS2", "space_group": "P6_3/mmc", "property": "orbital make-up of the electronic states", "method": {"name": "r²SCAN+rVV10, with Löwdin's projections of the states", "program": "our DFT code", "known_error": "In our tests on 61 crystals, our DFT code and VASP agreed within 0.05 eV on a centre and 1 point on a share nine times in ten, but another choice of orbitals often changes a share by 10 to 60% of itself, and typically moves a centre by 0.1 eV, or by 0.3 for an early metal's d and 0.7 for a metal's p."}, "notes": ["Our DFT code projects the states on free atoms' orbitals, made orthogonal by Löwdin's method, and our own script averages over energy, so counts and shares are approximate.", "A shell's centre is the mean energy of the middle 80% of its filled states, over all its element's atoms, and its marks are the means around their 10% and 90% points. Its count includes its share of the bonds, so a formally empty shell has one too.", "Energies are from the valence-band top, and states are counted down to −17 eV. A shell may have gaps between its marks, so its centre is a mean and needn't be a level. Weight in a distant band can pull a mark far out, and the centre too.", "The shares of the highest filled and the lowest empty state are means over any states that are degenerate with them. Those within 0.3 eV can differ, since a flatter band nearby can outweigh that state.", "The rest of the states lies in shells that aren't named, such as most elements' outer s, or in no orbital, as between the atoms. Most metals' empty p shells aren't projected on, so their neighbours' counts and shares take in part of that weight.", "The remaining notes are on the crystal's structure and ground state.", "The gap in r²SCAN+rVV10 is typically 20 to 30% too narrow, by our tests."], "caution": "The crystal's structure or ground state is in some doubt; see the notes after the results.", "structure": {"cell": {"a": 3.675, "c": 12.84}, "sites": [["Zr", "2a", 0, 0, 0], ["S", "4f", "1/3", "2/3", 0.1122]], "relaxed_in": "r²SCAN+rVV10", "starting_structure": "a calculated one from the Alexandria database"}, "values": {"filled_shells": {"Zr 4d": {"electrons_per_atom": 2.6, "centre_eV": null, "lower_mark_eV": null, "upper_mark_eV": -1.6}, "S 3p": {"electrons_per_atom": 4.6, "centre_eV": -2.3, "lower_mark_eV": -3.7, "upper_mark_eV": -0.8}}, "shares_within_0.3_eV_of_the_valence_band_top_percent": {"S 3p": 96, "Zr 4d": 2, "the rest": 2}, "shares_within_0.3_eV_of_the_conduction_band_bottom_percent": {"Zr 4d": 74, "S 3p": 19, "the rest": 7}, "shares_of_the_highest_filled_state_percent": {"S 3p": 98, "the rest": 2}, "shares_of_the_lowest_empty_state_percent": {"Zr 4d": 76, "S 3p": 17, "the rest": 7}}, "ground_state": {"method": "r²SCAN+rVV10", "program": "our DFT code", "energy_above_hull_meV_per_atom": 26, "magnetic_order": "none"}, "notes_on_the_results": {"notes": ["Part of Zr 4d lies far down, among the s bands, which pull its lower mark down to −10.0 eV, and can pull its centre too, which comes out at −3.39 eV, so neither is given as a value.", "The remaining notes are on the crystal's structure and ground state.", "The crystal lies 26 meV per atom above another structure of this formula, in space group P-3m1."]}, "run_times": {"this_property": ["Our DFT code, r²SCAN+rVV10 single point with density of states (6 atoms, 192 k-points, 1,445-point k-mesh for the density of states): 7 s on 16 vCPUs (AMD EPYC)."]}}